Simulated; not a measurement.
{"formula": "OsAl2", "space_group": "I4/mmm", "property": "dielectric response", "method": {"name": "r²SCAN perturbation theory, at 0 K", "program": "our DFT code", "known_error": "In our tests against measurements, in r²SCAN, electronic permittivities over 5, in transition metals' compounds, were typically 16% too high (12 crystals), and static ones from 20 to 40 were 16% off (20, mostly measured at room temperature)."}, "notes": ["In our tests on crystals that have gaps under 1.5 eV and no Pb or Bi, the electronic permittivity was up to 40% off.", "The indices and the reflectance, at normal incidence, hold well below the gap and above the vibrations, and the polarisability is by Clausius and Mossotti's relation. A single permittivity is a mean over directions, and the single index and the reflectance follow from the mean electronic permittivity. The principal indices are listed lowest first, and the birefringence is their spread.", "Tensors have x along a and y in the plane of a and b, and a Born tensor is that of the atom at its site's listed position, with a row for each direction of the field.", "The listed frequencies are harmonic, at Γ and transverse, with each degenerate set given once. Stability away from Γ wasn't calculated.", "The values leave out spin–orbit coupling.", "The remaining notes are on the crystal's structure and ground state.", "In an intermetallic compound, boride, carbide or silicide of a transition metal, the gap in r²SCAN can be too wide as well as too narrow."], "caution": "Some of these results are doubtful; see the notes after them.", "values": {"static_permittivity": 30.1, "electronic_permittivity": 15.4, "ionic_permittivity": 14.7, "refractive_index": 3.92, "principal_refractive_indices": [3.882, 3.882, 4.005], "birefringence": 0.124, "reflectance_below_the_gap": 0.353, "electronic_polarisability_Å3_per_formula_unit": 8.18, "static_permittivity_tensor": [[31.5, 0, 0], [0, 31.5, 0], [0, 0, 27.3]], "electronic_permittivity_tensor": [[15.1, 0, 0], [0, 15.1, 0], [0, 0, 16.0]], "born_charges_e": [{"site": "Os", "mean": -5.86, "tensor": [[-6.19, 0, 0], [0, -6.19, 0], [0, 0, -5.19]]}, {"site": "Al", "mean": 2.93, "tensor": [[3.1, 0, 0], [0, 3.1, 0], [0, 0, 2.59]]}], "infrared_active_frequencies_cm-1": [257, 260], "permittivity_that_each_adds": [11.0, 3.75], "other_optical_frequencies_cm-1": [358, 472], "highest_polar_longitudinal_frequency_cm-1": 371}, "structure": {"cell": {"a": 3.157, "c": 8.31}, "sites": [["Os", "2a", 0, 0, 0], ["Al", "4e", 0, 0, 0.3387]], "relaxed_in": "r²SCAN", "starting_structure": "a calculated one from the Materials Project"}, "ground_state": {"method": "r²SCAN", "program": "our DFT code", "energy_above_hull_meV_per_atom": 0, "magnetic_order": "none"}, "notes_on_the_results": {"notes": ["The k-mesh may be coarse for the vibrations. It wasn't refined further, since a small error in their forces would change the static permittivity by under 4%.", "The least direct gap is only 1.46 eV in r²SCAN, whose gaps are usually too narrow, so the electronic permittivity and the figures that grow with it may be too large. In our tests r²SCAN's ε∞ was 7% above measurement in GaAs, but 29% in Cu₂O, whose band edge has d states.", "Of the 14.7 that the ions add to the mean permittivity, 11.0 comes from the vibration at 257 cm⁻¹ (kinetic energy 78% Al and 22% Os) and 3.75 from that at 260 cm⁻¹ (78% Al and 22% Os). The polar vibrations' mean frequency, weighted by what each adds and taken over inverse squares, is 257 cm⁻¹.", "The lowest optical vibration's kinetic energy is 78% Al and 22% Os, and the highest one's 100% Al.", "The structure's symmetry forbids piezoelectricity.", "The remaining notes are on the crystal's structure and ground state.", "An estimate puts this formula's other structure higher. It rests on a stored DFT result in VASP's r²SCAN+rVV10, shifted by a fit to the scale of our DFT code's r²SCAN. Only the shift depends on a structure that a learned potential relaxed."]}, "run_times": {"this_property": ["Our DFT code, r²SCAN DFPT Γ-point phonons, permittivity and Born charges with their ground state (3 atoms, 512 k-points, further k-points of its own for the field's response): 22 s on 4 vCPUs (AMD EPYC)."]}}